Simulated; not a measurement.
{"formula": "LaAg2In", "space_group": "Fm-3m", "property": "surface energy and work function", "of": {"face": "(1 0 0)", "terminations": ["2 Ag, with LaIn at 1.80 Å beneath it as cut", "LaIn, with 2 Ag at 1.80 Å beneath it as cut"]}, "method": {"name": "r²SCAN on a slab", "program": "dft", "known_error": "In our r²SCAN tests, work functions were 0.2 eV too low on average and up to 0.7 (37 faces of 16 crystals), and five elements' mean surface energies within 21% of measurement; compounds' are untested."}, "notes": ["The surface stress is rough: in our test on one face of a metal, it went from 0.8 to 1.9 N/m with the mesh and the thickness.", "The cut breaks 15.4 Ag–In (3.12 Å), 15.4 La–Ag (3.12 Å), 7.7 Ag–Ag (3.60 Å) and 7.7 La–In (3.60 Å) bonds per nm², for the two new faces together.", "The slab's two sides differ, so its energy and stress are their means, and any pair of numbers is in the order of the terminations.", "The slab is bare and stoichiometric. A learned potential (PET-OMat) chose its cut and starting positions, from which r²SCAN relaxed it, with its middle held. A reconstruction may have been missed, and no other thickness was tried."], "values": {"mean_surface_energy_J_per_m2": 1.05, "work_function_eV": [4.05, 3.2], "mean_tensile_surface_stress_averaged_over_directions_N_per_m": 1.3, "outer_atoms_move_out_from_slab_middle_A": [{"Ag": -0.09}, {"La": 0.06, "In": -0.12}]}, "structure": {"cell": {"a": 7.202}, "sites": [["La", "4a", 0, 0, 0], ["Ag", "8c", 0.25, 0.25, 0.25], ["In", "4b", 0.5, 0.5, 0.5]], "relaxed_in": "r²SCAN", "starting_structure": "a measured one from the Crystallography Open Database", "slab": {"atoms": 16, "thickness_A": 14.4, "surface_cell": {"a": 5.09, "b": 5.09, "gamma": 90.0}}}, "ground_state": {"method": "r²SCAN", "program": "dft", "energy_above_hull_meV_per_atom": 15, "magnetic_order": "none"}, "notes_on_the_results": {"notes": ["Another cut of this face gives 1.01 J/m²."]}, "run_times": {"this_property": ["The learned potential PET-OMat, first guess at the structure, which DFT may not use (4 atoms): 9 s on 4 vCPUs (AMD EPYC).", "The learned potential PET-OMat, screening and relaxations of candidate slabs, 3 runs (at most 112 atoms): from 25 s (1 face) to 78 s (8 faces) on 16 vCPUs, summing to 2.3 min.", "r²SCAN relaxation in a fixed cell, 5 runs (cell with vacuum): from 21 s (16 atoms, 64 k-points, 4 steps) to 98 s (32 atoms, 40 k-points, 5 steps) on 16 vCPUs (AMD EPYC), summing to 4.6 min.", "r²SCAN single point, 6 runs: from 20 s (16 atoms, 121 k-points, cell with vacuum) to 88 s (32 atoms, 77 k-points, cell with vacuum) on 16 vCPUs (AMD EPYC), summing to 4.4 min.", "r²SCAN single point, 4 runs: from 39 s (4 atoms, 2,178 k-points) to 77 s (4 atoms, 2,288 k-points) on 4 vCPUs (AMD EPYC), summing to 3.7 min.", "Together these used 3.3 vCPU-hours.", "These runs were for 5 cuts of its faces together."]}}